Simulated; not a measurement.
{"formula": "VMn4Al3", "space_group": "P4/mmm", "property": "plasma frequency and Fermi velocity", "method": {"name": "r²SCAN", "program": "The DFT code and BoltzTraP2 26.3.1", "known_error": "In our tests on 28 metals, its plasma frequencies missed the measured ones by 13% in the median and were mostly too high, most of all in the magnets Fe and FeSn, at 1.7 and 2.6 times the measured."}, "notes": ["BoltzTraP2 interpolated the bands from 180 irreducible k-points. The sums over the Fermi surface are at 300 K, without spin–orbit coupling. The plasma frequency is Drude's, unscreened. All electrons are taken to have one mean free path λ, which isn't calculated. Correlations that make electrons heavier are left out.", "These are the figures of the magnetic order that is given, and can change much with that order.", "The remaining notes are on the crystal's structure and ground state.", "r²SCAN can give a metal moments that are too large, or that the real one lacks, and can choose the wrong order.", "r²SCAN's large moments on Mn made several metals' volumes over 5% too large in our tests."], "structure": {"cell": {"a": 3.082, "c": 11.82}, "sites": [["V", "1a", 0, 0, 0], ["Mn", "2h", 0.5, 0.5, 0.12], ["Mn", "2h", 0.5, 0.5, 0.3745], ["Al", "1b", 0, 0, 0.5], ["Al", "2g", 0, 0, 0.2474]], "relaxed_in": "r²SCAN", "starting_structure": "a calculated one from the Alexandria database"}, "values": {"plasma_frequency_eV": 4.27, "rms_fermi_velocity_1e5_m_per_s": 4.7, "resistivity_times_mean_free_path_1e-16_ohm_m2": 14.6, "lowest_plasma_frequency_eV": 2.76, "highest_plasma_frequency_eV": 4.86, "resistivity_times_mean_free_path_along_best_axis_1e-16_ohm_m2": 11.7, "resistivity_times_mean_free_path_along_worst_axis_1e-16_ohm_m2": 29.1, "spin_polarisation_of_current_percent": 60}, "ground_state": {"method": "r²SCAN", "program": "dft", "energy_above_hull_meV_per_atom": 50, "magnetic_order": "ferrimagnetic"}, "notes_on_the_results": {"notes": ["The plasma frequency is 4.86 eV in the ab plane and 2.76 along c, with a root mean square of 4.27.", "The resistivity times λ is 11.7 × 10⁻¹⁶ Ω m² in the ab plane and 29.1 along c, with a harmonic mean of 14.6.", "The mean plasma frequency is 3.82 eV for the majority spin and 1.91 eV for the minority spin, which add in squares. In these sums the two spins have 0.18 and 0.26 states per eV and atom, with root-mean-square velocities of 6.57 and 2.73 × 10⁵ m/s. With one relaxation time, the current's spin polarisation is 60%, in favour of the majority spin."]}, "run_times": {"this_property": ["r²SCAN single point with band energies, 3 runs (8 atoms, 768 k-points, spin-polarised): from 10 s (bands at 84 k-points) to 12 s (bands at 320 k-points) on 16 vCPUs (AMD EPYC), summing to 32 s.", "BoltzTraP2, band interpolation and Boltzmann transport, 2 runs (8 atoms, 9 bands): 16 s (84 irreducible k-points) and 17 s (180 irreducible k-points) on 4 vCPUs (AMD EPYC).", "Together these used 11 vCPU-minutes."]}}